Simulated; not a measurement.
{"material": "amorphous SiO₂/largely crystalline HfO₂ with an oxide layer of 75% B and 25% Pm", "family": "dipole layers between amorphous silica and largely crystalline hafnia", "design": {"dopant": "B", "codopant": "Pm", "share": 25}, "added_cations_1e14_per_cm2": {"B": 5.44, "Pm": 1.81}, "method": "Learned potentials made this structure. NEP89 quenched the two films, and PET-MAD relaxed them, and then, with every mass set to 25 u, melted the middle of the stack at 5000 K, held it at 3200 K for 4.5 ps, cooled it to 1400 K in 9 ps and then to 100 K, and relaxed it. r²SCAN in our DFT code at 500 eV (PAW, Γ point, dipole correction) then relaxed it for up to 12 steps, towards 0.12 eV/Å. Atoms tagged 0 stayed where the potentials put them, and those tagged 2 moved as one body. The undoped stacks' and crystalline oxides' values were calculated beforehand in our DFT code, with the same PAW files. A threshold shift is the vacuum step of a blank, which is the same stack with a layer of HfO₂, less this stack's. The learned potential is poor for open 4f shells, so it melted La in place of Pm, and only the DFT relaxation tells the two apart. There Pm is trivalent, with its 4f electrons held in the core, so their levels are left out of the gap.", "check_against_measurements": "This method missed its check: for six elements, differences between mean shifts were 0.32 V off, where 0.25 was allowed and predicting no change gives 0.44. That supports a large change's direction, and not its size. The other quantities are unchecked. No measured shift was compared for B. No measured shift was compared for Pm.", "limits": "There is no silicon channel, gate metal or fixed charge, and the layer was put at the interface by hand. The potentials have no explicit long-range electrostatics. PET-MAD's energies favour large dipoles more than r²SCAN's do, so it probably exaggerates differences between layers. The slab's free faces can set its gap. The melt's height is fixed by an assumed volume for each oxide, which the added thickness mostly repeats.", "note": "This is one small glass. Its step scatters from glass to glass by 0.6 to 1.2 V, depending on the layer, so only the mean of many is a prediction. A state's shares are as our DFT code divides it among the atoms, and another division would give other shares.", "caution": "Some of these results are doubtful; see the notes after them.", "zero_of_the_shifts": "The blank only adds HfO₂ to HfO₂, which should shift nothing, yet its vacuum step lies 0.26 ± 0.05 V from that of the stack with no layer, for an unknown cause. So the zero of these shifts is unsure by about that much, and those from the blank were mostly more negative than the measured ones.", "threshold_shift_of_all_cells_V": {"mean": -0.311, "standard_error": 0.077, "cells": 128, "mean_from_the_stack_with_no_layer": -0.047}, "r2SCAN": {"vacuum_step_hafnia_less_silica_eV": -1.312, "slab_gap_eV": 3.931, "highest_filled_state_shares": {"O": 0.95, "Si": 0.0, "Hf": 0.05, "B": 0.0, "Pm": 0.0}, "lowest_empty_state_shares": {"O": 0.44, "Si": 0.0, "Hf": 0.55, "B": 0.0, "Pm": 0.0}, "threshold_shift_V": -0.363, "largest_force_left_eV_per_angstrom": 0.903, "dopants": {"B": {"effective_coordination_number": 2.98, "oxygen_bond_angstrom": 1.372, "share_of_its_oxygens_on_Si": 0.24, "share_of_its_oxygens_on_Hf": 0.65}, "Pm": {"effective_coordination_number": 5.7, "oxygen_bond_angstrom": 2.385, "share_of_its_oxygens_on_Si": 0.17, "share_of_its_oxygens_on_Hf": 0.75}}, "Si_O_Si_bridges": 44, "oxygens_on_one_Si": 8, "O_O_bonds": 0}, "structure_from_the_learned_potentials": {"cell_angstrom": [10.5, 10.5, 29.0], "elements": "O O O Si O O O Si Si Si O O O O Si O O O O O O O O O O Si Si O O O Si Si O Si O O Si O O O Si Si Si O Si O O Si O O O O O O O O Si O Si O O Si Si O Si O Si Si O Si O O O Hf O O Hf O O Hf O O O Hf O O Hf Hf Hf O O Hf Hf O O O Hf Hf O O O O O O O Hf O Hf Hf Hf O O O O O O O Hf O O Hf O O Hf O Hf O O O Hf Hf O Hf O O O O O O O O Hf Hf O B O B Pm O O B O O O B O O O O O B B O Pm", "tags": "10011101101011011000001010011010111000100000101001110010001011000011011122122111111212222111221121222212211112121222111122112111111121211222212111111111111111111111", "positions_angstrom": [[3.23, 6.398, 12.576], [8.244, 7.063, 5.195], [1.873, 1.411, 7.014], [1.623, 3.791, 11.21], [1.89, 3.194, 12.698], [2.705, 6.353, 10.084], [1.326, 9.439, 7.283], [6.78, 5.416, 11.085], [9.803, 2.814, 9.554], [7.905, 9.722, 8.49], [6.937, 1.206, 11.758], [9.821, 8.393, 6.473], [7.187, 6.488, 12.189], [10.093, 9.005, 13.916], [4.308, 3.884, 6.403], [1.095, 9.451, 11.741], [5.718, 2.898, 10.002], [9.495, 9.501, 8.82], [7.973, 9.884, 5.28], [5.726, 4.216, 5.68], [7.394, 2.097, 5.547], [3.8, 10.243, 7.508], [2.415, 1.208, 11.595], [7.485, 3.846, 7.596], [7.358, 5.647, 9.552], [7.238, 3.66, 5.984], [0.405, 1.994, 6.763], [0.559, 2.748, 10.543], [7.289, 3.946, 11.67], [1.698, 5.361, 7.75], [4.96, 8.685, 12.35], [2.68, 9.256, 8.131], [3.024, 3.827, 10.365], [2.471, 10.127, 11.272], [8.406, 2.168, 10.042], [7.784, 0.582, 7.609], [1.443, 4.853, 6.219], [3.001, 4.612, 5.709], [8.883, 0.936, 14.624], [8.394, 4.509, 5.205], [8.338, 4.94, 8.454], [3.43, 1.327, 7.404], [1.965, 6.646, 8.689], [0.536, 7.417, 8.746], [7.404, 10.18, 11.416], [4.382, 4.26, 8.007], [9.537, 4.374, 9.349], [0.031, 8.687, 7.876], [7.431, 8.528, 7.452], [2.584, 9.726, 9.708], [6.443, 9.327, 12.417], [8.909, 9.678, 11.726], [0.649, 3.451, 6.127], [0.347, 5.81, 5.416], [7.077, 9.834, 9.86], [4.195, 2.248, 6.316], [9.213, 5.822, 5.731], [9.158, 5.789, 7.358], [7.049, 2.561, 10.858], [9.852, 1.128, 5.883], [3.706, 9.687, 12.25], [3.612, 6.873, 14.108], [8.248, 0.815, 6.056], [3.086, 7.684, 8.07], [8.273, 8.459, 6.036], [10.147, 2.132, 8.159], [3.945, 6.418, 11.106], [4.264, 3.341, 9.388], [3.798, 1.894, 8.876], [10.223, 8.886, 12.311], [3.882, 5.526, 14.961], [4.779, 7.808, 11.004], [9.191, 0.997, 21.529], [5.267, 9.834, 22.23], [7.588, 5.426, 18.723], [3.993, 2.691, 23.428], [5.466, 6.154, 21.917], [2.791, 9.043, 18.371], [9.508, 7.903, 21.087], [3.262, 4.756, 19.445], [0.062, 2.582, 19.734], [10.063, 5.772, 19.906], [0.166, 9.318, 16.567], [2.887, 7.717, 23.174], [2.321, 0.124, 16.044], [1.099, 4.367, 21.735], [5.36, 2.621, 21.887], [7.821, 0.954, 23.066], [0.429, 6.364, 21.717], [0.808, 5.211, 11.346], [5.146, 2.406, 19.43], [6.25, 2.173, 17.577], [2.647, 4.37, 23.037], [3.448, 9.672, 23.623], [8.935, 3.791, 21.271], [7.177, 7.011, 20.851], [0.028, 2.565, 21.994], [4.216, 0.626, 19.157], [6.066, 8.103, 22.719], [6.915, 5.942, 23.415], [3.853, 4.274, 21.392], [6.381, 4.34, 21.51], [1.732, 4.407, 17.943], [8.781, 9.476, 23.028], [1.192, 8.312, 22.265], [2.763, 4.285, 16.044], [8.113, 2.588, 18.205], [1.836, 8.415, 16.718], [9.12, 3.951, 19.261], [8.042, 7.576, 22.589], [5.172, 7.74, 17.825], [9.189, 2.624, 23.547], [2.629, 7.808, 14.984], [1.516, 2.7, 23.6], [1.617, 6.126, 23.478], [1.171, 0.708, 22.059], [4.922, 9.473, 20.111], [6.67, 8.959, 17.172], [6.99, 1.534, 15.784], [0.011, 10.028, 19.542], [10.278, 9.804, 21.466], [3.92, 7.744, 21.516], [9.943, 4.76, 17.532], [6.002, 5.716, 17.482], [6.204, 0.011, 23.805], [0.245, 0.212, 15.122], [6.237, 0.163, 18.124], [2.408, 1.371, 19.037], [4.929, 5.964, 19.676], [3.925, 7.83, 19.457], [0.574, 1.094, 18.523], [0.892, 4.499, 15.284], [7.953, 4.268, 22.913], [4.134, 4.77, 17.579], [6.484, 0.893, 21.501], [2.351, 6.402, 19.908], [1.072, 6.587, 17.241], [6.714, 2.707, 23.396], [9.345, 6.0, 22.925], [3.87, 0.895, 21.552], [4.072, 5.982, 23.436], [8.561, 7.049, 19.434], [2.746, 1.091, 23.198], [6.492, 3.984, 16.623], [3.177, 1.177, 16.245], [6.875, 6.962, 16.139], [7.723, 0.523, 15.228], [8.894, 3.274, 15.805], [10.499, 1.626, 16.654], [10.179, 7.3, 11.834], [0.12, 5.317, 14.492], [4.945, 7.819, 13.753], [3.002, 2.414, 15.657], [0.744, 6.078, 13.546], [0.424, 6.195, 12.215], [5.125, 5.321, 10.885], [8.222, 8.478, 18.185], [1.193, 1.138, 13.66], [9.257, 5.334, 14.619], [4.258, 1.102, 17.102], [1.841, 1.806, 12.703], [0.706, 5.316, 17.578], [7.368, 9.69, 15.381], [7.919, 7.391, 14.101]]}, "structure_after_r2SCAN": {"cell_angstrom": [10.5, 10.5, 29.0], "elements": "O O O Si O O O Si Si Si O O O O Si O O O O O O O O O O Si Si O O O Si Si O Si O O Si O O O Si Si Si O Si O O Si O O O O O O O O Si O Si O O Si Si O Si O Si Si O Si O O O Hf O O Hf O O Hf O O O Hf O O Hf Hf Hf O O Hf Hf O O O Hf Hf O O O O O O O Hf O Hf Hf Hf O O O O O O O Hf O O Hf O O Hf O Hf O O O Hf Hf O Hf O O O O O O O O Hf Hf O B O B Pm O O B O O O B O O O O O B B O Pm", "tags": "10011101101011011000001010011010111000100000101001110010001011000011011122122111111212222111221121222212211112121222111122112111111121211222212111111111111111111111", "positions_angstrom": [[3.294, 5.903, 12.566], [8.244, 7.063, 5.195], [1.873, 1.411, 7.014], [1.669, 3.674, 11.212], [1.885, 3.044, 12.698], [2.666, 6.29, 10.085], [1.326, 9.439, 7.283], [6.778, 5.338, 11.018], [9.817, 2.771, 9.565], [7.905, 9.722, 8.49], [6.904, 1.126, 11.744], [9.821, 8.393, 6.473], [7.107, 6.38, 12.171], [9.94, 8.584, 13.74], [4.308, 3.884, 6.403], [0.929, 9.313, 11.659], [5.786, 2.78, 9.908], [9.495, 9.501, 8.82], [7.973, 9.884, 5.28], [5.726, 4.216, 5.68], [7.394, 2.097, 5.547], [3.8, 10.243, 7.508], [2.324, 1.024, 11.693], [7.485, 3.846, 7.596], [7.378, 5.688, 9.53], [7.238, 3.66, 5.984], [0.405, 1.994, 6.763], [0.611, 2.666, 10.501], [7.308, 3.874, 11.577], [1.698, 5.361, 7.75], [4.821, 8.509, 12.411], [2.68, 9.256, 8.131], [3.087, 3.769, 10.414], [2.346, 9.969, 11.286], [8.471, 2.051, 10.082], [7.784, 0.582, 7.609], [1.443, 4.853, 6.219], [3.001, 4.612, 5.709], [8.477, 0.416, 14.341], [8.394, 4.509, 5.205], [8.338, 4.94, 8.454], [3.43, 1.327, 7.404], [1.965, 6.646, 8.689], [0.536, 7.417, 8.746], [7.26, 10.067, 11.405], [4.382, 4.26, 8.007], [9.495, 4.327, 9.383], [0.031, 8.687, 7.876], [7.431, 8.528, 7.452], [2.546, 9.685, 9.712], [6.236, 9.27, 12.38], [8.76, 9.51, 11.649], [0.649, 3.451, 6.127], [0.347, 5.81, 5.416], [6.999, 9.795, 9.818], [4.195, 2.248, 6.316], [9.213, 5.822, 5.731], [9.158, 5.789, 7.358], [7.078, 2.455, 10.817], [9.852, 1.128, 5.883], [3.51, 9.433, 12.287], [3.559, 6.502, 14.077], [8.248, 0.815, 6.056], [3.086, 7.684, 8.07], [8.273, 8.459, 6.036], [10.147, 2.132, 8.159], [3.918, 6.18, 11.08], [4.327, 3.325, 9.387], [3.798, 1.894, 8.876], [10.053, 8.649, 12.118], [3.963, 5.222, 15.04], [4.712, 7.583, 11.099], [8.767, 0.141, 21.118], [4.844, 8.978, 21.819], [7.212, 4.714, 18.144], [3.57, 1.835, 23.016], [5.043, 5.298, 21.506], [2.366, 8.173, 17.922], [9.077, 7.048, 20.699], [3.038, 3.84, 18.999], [-0.367, 1.689, 19.31], [9.622, 4.934, 19.507], [-0.16, 9.05, 16.438], [2.463, 6.86, 22.763], [1.96, -0.367, 15.475], [0.675, 3.511, 21.323], [4.937, 1.765, 21.476], [7.397, 0.098, 22.654], [0.005, 5.507, 21.306], [0.838, 5.069, 11.345], [4.621, 1.693, 19.133], [5.637, 1.671, 17.087], [2.223, 3.514, 22.626], [3.024, 8.815, 23.211], [8.509, 2.936, 20.85], [6.76, 6.116, 20.44], [-0.396, 1.709, 21.583], [3.846, -0.142, 18.781], [5.642, 7.246, 22.308], [6.492, 5.086, 23.003], [3.429, 3.418, 20.98], [5.957, 3.484, 21.099], [1.602, 3.973, 17.321], [8.357, 8.619, 22.616], [0.768, 7.456, 21.853], [2.638, 3.679, 15.552], [7.533, 1.959, 17.796], [1.264, 7.748, 16.39], [8.771, 3.108, 18.851], [7.618, 6.72, 22.178], [4.782, 6.962, 17.37], [8.766, 1.768, 23.136], [2.304, 7.195, 14.788], [1.092, 1.844, 23.188], [1.193, 5.269, 23.067], [0.747, -0.148, 21.648], [4.497, 8.63, 19.679], [6.262, 8.319, 16.886], [6.499, 0.826, 15.441], [-0.392, 9.125, 19.163], [9.854, 8.948, 21.054], [3.496, 6.888, 21.104], [9.725, 3.852, 17.157], [5.677, 5.026, 16.864], [5.78, -0.845, 23.394], [-0.064, -0.126, 14.808], [5.704, -0.46, 17.725], [1.974, 0.461, 18.596], [4.559, 5.117, 19.149], [3.511, 6.971, 19.026], [0.161, 0.16, 18.077], [0.813, 4.166, 14.876], [7.529, 3.412, 22.501], [4.065, 3.433, 17.16], [6.06, 0.037, 21.089], [2.038, 5.492, 19.466], [0.358, 5.998, 16.894], [6.29, 1.85, 22.984], [8.922, 5.144, 22.514], [3.446, 0.039, 21.14], [3.648, 5.126, 23.025], [8.135, 6.246, 19.021], [2.322, 0.234, 22.787], [6.264, 3.352, 15.946], [2.861, 0.623, 15.727], [6.711, 6.382, 15.795], [7.368, -0.114, 14.97], [8.364, 2.59, 15.517], [10.109, 1.159, 16.348], [10.108, 7.123, 11.524], [-0.215, 4.786, 14.285], [4.73, 7.629, 13.805], [2.868, 1.833, 15.028], [-0.002, 5.845, 13.421], [0.185, 5.997, 12.07], [5.141, 5.163, 10.711], [7.718, 7.882, 18.039], [0.629, 1.119, 13.42], [8.971, 4.6, 14.511], [3.787, 0.527, 16.729], [1.604, 1.67, 12.672], [0.348, 4.638, 17.108], [7.21, 9.025, 15.193], [8.073, 6.858, 14.085]]}, "notes_on_the_results": {"known_limit": "Where our DFT code holds a lanthanide's 4f shell in the core, it uses pslibrary's PAW files with an added f projector. That projector was set by agreement with VASP, so a repeat in VASP isn't wholly independent. "}, "run_times": ["melt and quench of 2 cells with the learned potential PET-MAD, 64 runs (164 atoms): 3,337 to 7,454 s each on 4 vCPUs (AMD EPYC).", "r²SCAN relaxation in our DFT code, 128 runs (164 atoms): 127 to 736 s each on 16 vCPUs (AMD EPYC, Intel Xeon).", "HSE06 single point in our DFT code, 4 runs (164 atoms): 388 to 731 s each on 16 vCPUs (AMD EPYC, Intel Xeon)."]}